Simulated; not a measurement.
{"title": "On ScF₃(100) at its sixfold site, one Sc atom takes 3 acac in exchange for the surface's halide", "sort": "ligand exchange", "process": "A model of a step in thermal atomic layer etching. Materials and reagents are varied systematically, so this pair needn't be a known or workable etch.", "surface": "ScF₃(100) at its sixfold site. The reacting atom is one of the top Sc atoms, chosen for its bonds to F. It starts with 6 F as neighbours, of which 1 F is terminal.", "notation": "Each energy is that of its equation's right side less the left, so it's negative where energy is released. What isn't in square brackets is a gas. acac is acetylacetonate.", "series": [{"series": "On fluorides and fluorinated surfaces, a metal atom takes 3 acac in exchange for the surface's halide", "what_changes": "the surface", "here": "ScF₃(100) at its sixfold site"}, {"series": "On ScF₃(100) at its sixfold site, one Sc atom takes 3 of an anionic ligand in exchange for the surface's halide", "what_changes": "the ligand", "here": "acac"}, {"series": "On ScF₃(100) at its sixfold site, one Sc atom takes one acac after another", "what_changes": "their number", "here": 3}, {"series": "On fluorides and fluorinated surfaces, a metal atom takes as many acac as its valence", "what_changes": "the surface", "here": "ScF₃(100) at its sixfold site"}], "method": {"slab": "The slab was cut from the crystal, at r²SCAN+rVV10's lattice, as a stoichiometric and nonpolar one whose ending the learned potential PET-MAD chose. Both its sides were relaxed in r²SCAN+rVV10 before its lowest atoms were held. For this record DFT relaxed all but the 35 held atoms of the slab's 120 (Sc₃₀F₉₀), in a periodic cell of 12.72 by 12.72 Å at 90° (1.62 nm²) that is 32.5 Å high.", "dft": "Plane-wave PAW DFT in our DFT code, with a cutoff of 570 eV (around which the plane waves fade out), the Γ point alone, Gaussian smearing of 0.02 eV and a dipole correction. Each gas is one molecule in a box, at the same cutoff. Structures were converged on r²SCAN+rVV10's own forces, to 0.03 eV/Å unless a doubt says otherwise, by our optimiser, in which a learned potential only chooses the next point. Each energy is then a single point with a search for lower electronic states, magnetic ones included. The values in HSE06-D3(BJ), rev-vdW-DF2, RPBE and ωB97M-V are such single points on r²SCAN+rVV10's structures, and not those methods' own minima or saddles. RPBE has no dispersion term, so can put a state that dispersion binds, as it does a large adsorbed molecule, far too high.", "search": "Each changed surface was searched with the potential PET-MAD-S 1.6, learned from r²SCAN without spin, with D3(BJ) added, in 432 to 672 relaxations from random starts, short hot dynamics, ligands placed anew and hops of anions. Only forms in which every ligand is whole and bonded to the reacting atom, and no other metal atom has moved by over 1.6 Å, were counted. Those counts include a deeper search, from new starts and with more moves of anions, for the surface with 2 acac on its Sc atom and 2 F fewer, the surface with 3 acac on its Sc atom and 3 F fewer and the surface without its Sc atom and 3 F. The vacancy was also searched without the limit on moves, which gained 0.1 eV at most. More starts were then made from these states' forms and their relatives' (with other ligands, or more or fewer, on this slab or a like one), and most were first relaxed and ranked with a second learned potential. Such a start led DFT to the given form of [the surface with 3 acac on its Sc atom and 3 F fewer]. This record's counts and times leave out that ranking, and the starts that weren't kept. Molecules' shapes and spins were searched with the learned potential OrbMol-v2. DFT relaxed the lowest one or few of each, and its own lowest is given. A lower form may exist.", "crystal": "The bulk crystal is ScF₃ in the space group Pm-3m, relaxed in r²SCAN+rVV10, with a 5×5×5 mesh of k-points."}, "known_errors": ["This sort missed our check against the temperatures at which chlorosilanes and TiCl₄ begin to etch fluoride powders, which tests only an order. Over 17 cases, the energy of an atom's whole removal from one flat face in r²SCAN+rVV10 put 28 of 38 like pairs (74%) in the measured order, where the mark was 75% and chance gives 50%. Those cases rest on seven slabs, and no other ligand or sort of surface was tested.", "A search with twice the effort and another seed led DFT to a form of one of the changed surfaces over 0.1 eV lower in 11 of 46 repeated cases (by up to 1.33 eV). Those repeats were made without any deeper search. On halides, slabs with 1.5 to 2.1 times the atoms changed 12 cases' energies by 0.076 eV on average (2.1% of their mean size), and by at most 0.22. VASP, on the same structures and where it found the same total moments, changed 26 cases' energies by 0.035 eV on average (1.3% of their mean size), and by at most 0.18. A finer k-mesh changed 24 cases' energies by 0.007 eV on average (0.2% of their mean size), and by at most 0.08.", "With two or more ligands on the atom, one search alone can miss a far lower form. ", "Molecules and crystals passed our check of the changes between like cases, against measured or tabulated enthalpies, which include the vibrations that these energies lack. r²SCAN+rVV10's mean errors, with their shares of the enthalpies' mean size, were 0.17 eV (5%) for 19 sublimations of halides, 0.10 eV (9%) for 13 gaseous dimers and adducts, 0.31 eV (33%) for 9 gas reactions that each exchange two to four F for Cl (half of it from InF₃ alone) and 0.33 eV (35%) for 4 reactions that form gaseous acetylacetonates. In the first two groups its values mostly lie above the enthalpies. On r²SCAN+rVV10's structures the four shares were 4, 8, 50 and 52% in HSE06-D3(BJ); 11, 10, 39 and 46% in rev-vdW-DF2; 43, 42, 41 and 53% in RPBE; 4, 5, 35 and 24% in ωB97M-V.", "Energies are electronic ones, extrapolated to no smearing, with no zero-point, thermal or entropy terms and no spin–orbit coupling. They hold for this slab and coverage, and the slab's size wasn't varied for this case.", "These are differences between minima. No barrier was calculated, nor any decomposition of the ligands, and each gas is the one written molecule, though some would condense or form larger ones."], "doubts": ["Some of these results are doubtful; see the notes after them."], "values": [{"quantity": "energy to take up the last ligand from its acid", "definition": "[the surface with 2 acac on its Sc atom and 2 F fewer] + Hacac → [the surface with 3 acac on its Sc atom and 3 F fewer] + HF", "eV": {"r²SCAN+rVV10": 0.76, "HSE06-D3(BJ)": 0.89, "rev-vdW-DF2": 0.93, "RPBE": 2.15, "ωB97M-V": 0.63}, "agreement": "The 4 methods with dispersion agree on the sign, and span 0.30 eV, or 39% of r²SCAN+rVV10's value. RPBE, without dispersion, has the same sign as r²SCAN+rVV10."}, {"quantity": "energy for the atom to leave with its ligands", "definition": "[the surface with 3 acac on its Sc atom and 3 F fewer] → [the surface without its Sc atom and 3 F] + Sc(acac)₃", "eV": {"r²SCAN+rVV10": 3.3, "HSE06-D3(BJ)": 3.64, "rev-vdW-DF2": 2.92, "RPBE": 0.54, "ωB97M-V": 3.45}, "agreement": "The 4 methods with dispersion agree on the sign, and span 0.72 eV, or 22% of r²SCAN+rVV10's value. RPBE, without dispersion, has the same sign as r²SCAN+rVV10."}, {"quantity": "energy for the atom to leave as its plain halide", "definition": "[the starting surface] → [the surface without its Sc atom and 3 F] + ScF₃", "eV": {"r²SCAN+rVV10": 4.58, "HSE06-D3(BJ)": 5.08, "rev-vdW-DF2": 4.35, "RPBE": 4.2, "ωB97M-V": 4.59}, "agreement": "The 4 methods with dispersion agree on the sign, and span 0.73 eV, or 16% of r²SCAN+rVV10's value. RPBE, without dispersion, has the same sign as r²SCAN+rVV10."}, {"quantity": "energy of the whole removal from this site", "definition": "[the starting surface] + 3 Hacac → [the surface without its Sc atom and 3 F] + Sc(acac)₃ + 3 HF", "eV": {"r²SCAN+rVV10": 3.29, "HSE06-D3(BJ)": 3.74, "rev-vdW-DF2": 3.37, "RPBE": 3.81, "ωB97M-V": 3.08}, "agreement": "The 4 methods with dispersion agree on the sign, and span 0.66 eV, or 20% of r²SCAN+rVV10's value. RPBE, without dispersion, has the same sign as r²SCAN+rVV10."}, {"quantity": "energy of the whole removal from the bulk crystal", "definition": "[one Sc atom's share of the bulk crystal] + 3 Hacac → Sc(acac)₃ + 3 HF", "eV": {"r²SCAN+rVV10": 2.48, "HSE06-D3(BJ)": 2.37, "rev-vdW-DF2": 2.29, "RPBE": 2.09, "ωB97M-V": 2.28}, "agreement": "The 4 methods with dispersion agree on the sign, and span 0.20 eV, or 8% of r²SCAN+rVV10's value. RPBE, without dispersion, has the same sign as r²SCAN+rVV10."}, {"quantity": "energy to take up the last ligand from another reagent", "definition": "[the surface with 2 acac on its Sc atom and 2 F fewer] + Sn(acac)₂ → [the surface with 3 acac on its Sc atom and 3 F fewer] + SnF(acac)", "eV": {"r²SCAN+rVV10": 0.54, "HSE06-D3(BJ)": 0.66, "rev-vdW-DF2": 0.67, "RPBE": 1.59, "ωB97M-V": 0.49}, "agreement": "The 4 methods with dispersion agree on the sign, and span 0.18 eV, or 33% of r²SCAN+rVV10's value. RPBE, without dispersion, has the same sign as r²SCAN+rVV10."}, {"quantity": "energy of the whole removal from this site by that reagent", "definition": "[the starting surface] + 3 Sn(acac)₂ → [the surface without its Sc atom and 3 F] + Sc(acac)₃ + 3 SnF(acac)", "eV": {"r²SCAN+rVV10": 2.61, "HSE06-D3(BJ)": 3.06, "rev-vdW-DF2": 2.58, "RPBE": 2.11, "ωB97M-V": 2.64}, "agreement": "The 4 methods with dispersion agree on the sign, and span 0.48 eV, or 18% of r²SCAN+rVV10's value. RPBE, without dispersion, has the same sign as r²SCAN+rVV10."}], "notes": ["In the search for the surface with 2 acac on its Sc atom and 2 F fewer, the learned potential met a form 0.84 eV below its own lowest, in which a ligand was no longer bonded to the reacting atom, and which DFT didn't calculate. That form was passed over, so the state may be metastable.", "In the search for the surface with 3 acac on its Sc atom and 3 F fewer, the learned potential met a form 1.36 eV below the given one, in which a ligand was no longer bonded to the reacting atom, and which DFT didn't calculate. That form was passed over, so the state may be metastable."], "states": {"about": "All of these are r²SCAN+rVV10's, unless a key names another method. An atom's number is its place in the cell, and a bonded neighbour is any atom within about 1.3 times the sum of the covalent radii. A slab's gap and edges are those of the whole thin slab at its k-points, surface states and underside included, so they aren't the material's own. Where a molecule has no bound empty level, its LUMO is a state of its box. The dipole is the whole cell's, and is positive where its positive end is on top. Numbers differ from state to state. Positions are those of the reacting atom, its ligands and their bonded neighbours, or of the atoms around a vacancy, with the vacuum along +z.", "each": [{"state": "the starting surface", "formula": "Sc₃₀F₉₀", "bonded_neighbours_Å": {"Sc30": "F115 1.83, F93 2.07, F106 2.07, F110 2.07, F92 2.07, F90 2.15"}, "bonds_that_tie_it_to_the_surface_Å": {"Sc30": [2.07, 2.07, 2.07, 2.07, 2.15]}, "bader_charges_e": {"Sc30": 2.25}, "gap_eV": {"r²SCAN+rVV10": 5.96, "HSE06-D3(BJ)": 7.66}, "band_edges_from_the_vacuum_eV": {"r²SCAN+rVV10": {"highest_filled": -10.08, "lowest_empty": -4.12}, "HSE06-D3(BJ)": {"highest_filled": -11.18, "lowest_empty": -3.52}}, "dipole_e_Å": 0.01, "positions_Å": "Sc30 0.02 -0.01 16.37; F90 0.09 -0.13 14.22; F92 -1.93 0.63 16.08; F93 -0.62 -1.97 16.28; F106 1.97 -0.67 16.30; F110 0.68 1.93 16.11; F115 -0.08 0.12 18.19"}, {"state": "the surface with 2 acac on its Sc atom and 2 F fewer", "formula": "Sc₃₀C₁₀H₁₄O₄F₈₈", "other_starts_relaxed_by_dft_lie_higher_by_eV": [0.06, 0.11, 0.19], "bonded_neighbours_Å": {"Sc30": "O119 1.98, O139 2.31, F108 2.00, F90 2.05, F113 2.06, F104 2.06"}, "bonds_that_tie_it_to_the_surface_Å": {"Sc30": [2.0, 2.05, 2.06, 2.06]}, "ligands'_bonds_to_metal_atoms_Å": ["acac: O119–Sc30 1.98, O125–Sc29 2.02", "acac: O133–Sc21 2.04, O139–Sc21 2.28, O139–Sc30 2.31"], "rise_from_its_starting_place_Å": -0.16, "bader_charges_e": {"Sc30": 2.25, "O119": -1.26, "O125": -1.26, "O133": -1.23, "O139": -1.28, "sum over the ligands": -1.29}, "gap_eV": {"r²SCAN+rVV10": 3.49, "HSE06-D3(BJ)": 4.33}, "dipole_e_Å": 1.59}, {"state": "the surface with 3 acac on its Sc atom and 3 F fewer", "formula": "Sc₃₀C₁₅H₂₁O₆F₈₇", "other_starts_relaxed_by_dft_lie_higher_by_eV": [0.28, 0.32, 0.36, 0.36], "bonded_neighbours_Å": {"Sc30": "F108 1.97, F92 2.06, F90 2.07, O118 2.03, O138 2.33, O152 2.33"}, "bonds_that_tie_it_to_the_surface_Å": {"Sc30": [1.97, 2.06, 2.07]}, "ligands'_bonds_to_metal_atoms_Å": ["acac: O118–Sc30 2.03, O124–Sc29 2.00", "acac: O132–Sc21 2.04, O138–Sc21 2.47, O138–Sc30 2.33", "acac: O146–Sc27 2.09, O152–Sc27 2.21, O152–Sc30 2.33"], "rise_from_its_starting_place_Å": -0.02, "bader_charges_e": {"Sc30": 2.24, "O118": -1.27, "O124": -1.27, "O132": -1.24, "O138": -1.28, "O146": -1.23, "O152": -1.28, "sum over the ligands": -2.02}, "gap_eV": {"r²SCAN+rVV10": 3.27, "HSE06-D3(BJ)": 4.11}, "band_edges_from_the_vacuum_eV": {"r²SCAN+rVV10": {"highest_filled": -5.87, "lowest_empty": -2.59}, "HSE06-D3(BJ)": {"highest_filled": -6.31, "lowest_empty": -2.2}}, "dipole_e_Å": 2.13, "positions_Å": "Sc21 -1.30 -3.87 15.98; Sc27 3.93 -1.18 15.89; Sc29 1.33 3.85 15.93; Sc30 0.07 0.14 16.36; F90 0.16 -0.42 14.36; F92 -1.79 0.88 15.90; F108 0.89 1.80 15.68; O118 0.15 0.83 18.26; C119 0.45 1.14 19.47; C120 -0.02 0.21 20.56; C121 1.18 2.24 19.89; C122 1.70 3.29 19.10; C123 2.58 4.33 19.70; O124 1.44 3.38 17.87; H125 -0.28 0.76 21.46; H126 -0.87 -0.39 20.24; H127 0.79 -0.48 20.82; H128 1.38 2.30 20.95; H129 3.60 4.12 19.35; H130 2.31 5.32 19.32; H131 2.57 4.32 20.78; O132 -1.14 -4.34 17.96; C133 -1.79 -3.88 18.94; C134 -1.99 -4.80 20.10; C135 -2.31 -2.57 18.97; C136 -2.06 -1.54 18.07; C137 -2.77 -0.25 18.40; O138 -1.29 -1.63 17.01; H139 -1.00 -5.05 20.51; H140 -2.40 -5.74 19.72; H141 -2.62 -4.38 20.88; H142 -2.95 -2.33 19.80; H143 -3.76 -0.31 17.95; H144 -2.22 0.64 18.08; H145 -2.95 -0.17 19.47; O146 4.87 -0.42 17.59; C147 4.49 -0.58 18.78; C148 5.42 -0.14 19.85; C149 3.26 -1.21 19.09; C150 2.19 -1.42 18.24; C151 1.11 -2.31 18.73; O152 2.05 -0.90 17.02; H153 5.58 0.93 19.71; H154 6.38 -0.64 19.70; H155 5.04 -0.33 20.85; H156 3.15 -1.60 20.09; H157 0.94 -3.09 17.99; H158 0.18 -1.77 18.87; H159 1.39 -2.80 19.66"}, {"state": "Hacac", "formula": "C₅H₈O₂", "bonded_neighbours_Å": {"H1": "O8 1.03"}, "bader_charges_e": {"H1": 0.65, "O8": -1.2}}, {"state": "HF", "formula": "HF", "bonded_neighbours_Å": {"H1": "F2 0.92"}, "bader_charges_e": {"H1": 0.72, "F2": -0.72}}, {"state": "the surface without its Sc atom and 3 F", "formula": "Sc₂₉F₈₇", "other_starts_relaxed_by_dft_lie_higher_by_eV": [0.13, 0.51, 0.78], "bonded_neighbours_Å": {"F88": "Sc20 1.85", "F90": "Sc23 2.02, Sc24 2.17", "F111": "Sc27 1.95, Sc17 2.05", "Sc27": "F111 1.95, F102 2.03, F103 2.04, F97 2.08, F108 2.09, F96 2.12", "Sc21": "F63 1.96, F104 2.03, F92 2.07, F105 2.10, F107 2.10, F91 2.10", "Sc28": "F110 1.83, F106 2.11, F83 2.11, F103 2.11, F99 2.13, F104 2.16", "Sc24": "F72 1.96, F108 2.04, F98 2.06, F91 2.09, F97 2.09, F90 2.17", "Sc17": "F51 1.96, F81 2.00, F82 2.02, F80 2.03, F73 2.05, F111 2.05"}, "gap_eV": {"r²SCAN+rVV10": 5.52, "HSE06-D3(BJ)": 7.12}, "dipole_e_Å": 1.14, "positions_Å": "Sc17 3.83 -1.26 11.92; Sc21 11.31 -4.97 15.66; Sc24 7.96 -2.74 15.91; Sc27 4.99 -1.30 15.62; Sc28 2.59 -4.58 16.35; F88 0.06 -0.02 14.17; F90 8.70 -0.74 16.27; F111 3.99 -1.08 13.96"}, {"state": "Sc(acac)₃", "formula": "ScC₁₅H₂₁O₆", "bonded_neighbours_Å": {"Sc1": "O22 2.09, O36 2.09, O8 2.09, O16 2.09, O30 2.09, O2 2.09"}, "bader_charges_e": {"Sc1": 2.18, "O2": -1.25, "O8": -1.25, "O16": -1.25, "O22": -1.25, "O30": -1.25, "O36": -1.25}, "homo_lumo_gap_eV": {"r²SCAN+rVV10": 3.45, "HSE06-D3(BJ)": 4.29}, "positions_Å": "Sc1 10.48 11.32 11.31; O2 11.36 11.69 13.17; C3 11.29 12.66 14.00; C4 12.12 12.52 15.24; C5 10.50 13.80 13.81; C6 9.71 14.00 12.67; C7 8.89 15.26 12.55; O8 9.62 13.19 11.70; H9 11.83 11.60 15.76; H10 12.01 13.37 15.91; H11 13.17 12.40 14.96; H12 10.51 14.56 14.57; H13 9.17 15.78 11.64; H14 9.01 15.92 13.41; H15 7.84 14.98 12.44; O16 9.72 11.31 9.37; C17 10.20 11.63 8.24; C18 9.28 11.47 7.07; C19 11.50 12.10 8.05; C20 12.42 12.29 9.09; C21 13.80 12.80 8.79; O22 12.16 12.05 10.31; H23 8.39 12.08 7.23; H24 8.94 10.43 7.02; H25 9.74 11.74 6.12; H26 11.81 12.34 7.04; H27 13.95 12.99 7.73; H28 14.53 12.07 9.14; H29 13.97 13.72 9.35; O30 11.24 9.38 11.28; C31 10.75 8.25 11.60; C32 11.66 7.07 11.43; C33 9.45 8.06 12.09; C34 8.55 9.11 12.29; C35 7.17 8.82 12.81; O36 8.80 10.33 12.05; H37 12.56 7.22 12.02; H38 11.19 6.13 11.71; H39 11.98 7.01 10.38; H40 9.14 7.06 12.33; H41 7.01 7.76 13.01; H42 7.01 9.38 13.73; H43 6.43 9.18 12.09"}, {"state": "ScF₃", "formula": "ScF₃", "bonded_neighbours_Å": {"Sc1": "F3 1.84, F4 1.84, F2 1.84"}, "bader_charges_e": {"Sc1": 2.16, "F4": -0.72}}, {"state": "Sn(acac)₂", "formula": "SnC₁₀H₁₄O₄", "bonded_neighbours_Å": {"Sn1": "O8 2.15, O22 2.15, O2 2.26, O16 2.26"}, "bader_charges_e": {"Sn1": 1.45, "O22": -1.25}}, {"state": "SnF(acac)", "formula": "SnC₅H₇O₂F", "bonded_neighbours_Å": {"Sn1": "F2 1.96, O9 2.13, O3 2.13"}, "bader_charges_e": {"Sn1": 1.44, "F2": -0.76, "O9": -1.25}}]}, "notes_on_the_results": {"doubts": ["In the surface with 2 acac on its Sc atom and 2 F fewer the ligands come within 2.9 Å of their periodic images, so its energy is that of a crowded layer.", "In the surface without its Sc atom and 3 F, 3 atoms that lay over 6 Å from the site have moved by over 0.9 Å, so its energy includes a wider rearrangement, and may depend on the cell.", "Against the bulk crystal the vacancy costs 0.81 eV in r²SCAN+rVV10 but 1.38 in HSE06-D3(BJ), so its form may be peculiar to the former."]}, "run_times": ["r²SCAN+rVV10 relaxation in our DFT code, with the learned potential PET-MAD choosing the steps, 20 runs (116 to 159 atoms): 50 to 500 s each on 16 vCPUs (AMD EPYC, AMD EPYC 9755, Intel Xeon).", "r²SCAN+rVV10 single point in our DFT code, with a search for lower electronic states, 20 runs (116 to 159 atoms): 88 to 1,509 s each on 16 vCPUs (AMD EPYC, AMD EPYC 9755, Intel Xeon, Intel Xeon 6975P-C).", "search for low forms with the learned potential PET-MAD and D3(BJ), 9 runs (116 to 159 atoms): 2,162 to 8,216 s each on 16 vCPUs (AMD EPYC, Intel Xeon).", "search for low forms with the learned potential PET-MAD and D3(BJ) (120 atoms): 2,358 s on 32 vCPUs (AMD EPYC).", "rev-vdW-DF2 single point in our DFT code, with a search for lower electronic states, 5 runs (116 to 159 atoms): 53 to 210 s each on 16 vCPUs (AMD EPYC, AMD EPYC 9755, Intel Xeon).", "RPBE single point in our DFT code, with a search for lower electronic states, 5 runs (116 to 159 atoms): 38 to 147 s each on 16 vCPUs (AMD EPYC, AMD EPYC 9755, Intel Xeon).", "HSE06-D3(BJ) single point in our DFT code, with a search for lower electronic states, 3 runs (120 to 159 atoms): 23 to 24 s each on one H100.", "ωB97M-V single point in our DFT code, with a search for lower electronic states, 2 runs (116 to 120 atoms): 48 to 54 s each on one H200.", "ωB97M-V single point in our DFT code, with a search for lower electronic states, 2 runs (146 to 159 atoms): 59 to 69 s each on one H100.", "search for a molecule's low forms with the learned potential OrbMol-v2, 6 runs (2 to 43 atoms): 13 to 932 s each on 8 vCPUs (AMD EPYC).", "r²SCAN+rVV10 relaxation of a molecule in our DFT code, with the learned potential OrbMol-v2 choosing the steps, 6 runs (2 to 43 atoms): 12 to 823 s each on 16 vCPUs (AMD EPYC).", "r²SCAN+rVV10 single point of a molecule in our DFT code, with a search for lower electronic states, 4 runs (2 to 16 atoms): 32 to 53 s each on 8 vCPUs (AMD EPYC).", "rev-vdW-DF2 single point of a molecule in our DFT code, with a search for lower electronic states, 4 runs (2 to 16 atoms): 18 to 34 s each on 8 vCPUs (AMD EPYC).", "RPBE single point of a molecule in our DFT code, with a search for lower electronic states, 4 runs (2 to 16 atoms): 9 to 20 s each on 8 vCPUs (AMD EPYC).", "HSE06-D3(BJ) single point of a molecule in our DFT code, with a search for lower electronic states, 3 runs (15 to 29 atoms): 13 to 19 s each on one H200.", "ωB97M-V single point of a molecule in our DFT code, with a search for lower electronic states, 3 runs (15 to 29 atoms): 21 to 29 s each on one H200.", "HSE06-D3(BJ) single point of a molecule in our DFT code, with a search for lower electronic states, 2 runs (2 to 4 atoms): 19 to 24 s each on 8 vCPUs (AMD EPYC).", "ωB97M-V single point of a molecule in our DFT code, with a search for lower electronic states, 2 runs (2 to 4 atoms): 60 to 66 s each on 8 vCPUs (AMD EPYC).", "HSE06-D3(BJ) single point in our DFT code, with a search for lower electronic states (116 atoms): 19 s on one H200.", "r²SCAN+rVV10 single point of a molecule in our DFT code, with a search for lower electronic states, 2 runs (29 to 43 atoms): 47 to 109 s each on 16 vCPUs (AMD EPYC).", "rev-vdW-DF2 single point of a molecule in our DFT code, with a search for lower electronic states, 2 runs (29 to 43 atoms): 32 to 63 s each on 16 vCPUs (AMD EPYC).", "RPBE single point of a molecule in our DFT code, with a search for lower electronic states, 2 runs (29 to 43 atoms): 17 to 25 s each on 16 vCPUs (AMD EPYC).", "HSE06-D3(BJ) single point of a molecule in our DFT code, with a search for lower electronic states (43 atoms): 17 s on one H100.", "ωB97M-V single point of a molecule in our DFT code, with a search for lower electronic states (43 atoms): 60 s on one H100.", "HSE06-D3(BJ) single point in our DFT code, with a search for lower electronic states (116 atoms): 559 s on 16 vCPUs (Intel Xeon).", "ωB97M-V single point in our DFT code, with a search for lower electronic states (116 atoms): 2,511 s on 16 vCPUs (Intel Xeon).", "r²SCAN+rVV10 single point of the bulk crystal in our DFT code, with a search for lower electronic states (4 atoms): 5 s on 16 vCPUs (AMD EPYC).", "rev-vdW-DF2 single point of the bulk crystal in our DFT code, with a search for lower electronic states (4 atoms): 4 s on 16 vCPUs (AMD EPYC).", "RPBE single point of the bulk crystal in our DFT code, with a search for lower electronic states (4 atoms): 5 s on 16 vCPUs (AMD EPYC).", "HSE06-D3(BJ) single point of the bulk crystal in our DFT code, with a search for lower electronic states (4 atoms): 13 s on one H200.", "ωB97M-V single point of the bulk crystal in our DFT code, with a search for lower electronic states (4 atoms): 16 s on one H200."]}